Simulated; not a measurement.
{"formula": "KNaThF6", "space_group": "P-3", "property": "Seebeck coefficient against doping and temperature", "of": {"carriers": "electrons"}, "method": {"name": "Boltzmann equation at a constant relaxation time, on r²SCAN's bands with spin–orbit coupling", "program": "The DFT code and BoltzTraP2 26.3.1", "known_error": "In our only tests with gaps over 1 eV in r²SCAN, on three oxides and TiCoSb, whose gaps reach 2.2 eV, it fell short of all 14 measured coefficients, typically by a third."}, "notes": ["BoltzTraP2 interpolated the bands from 33 k-points that symmetry leaves distinct, and misses further points near the edges by about 1 meV.", "Each mass is that of one parabolic band with as many electrons and the same conductivity or Seebeck coefficient.", "While one sign of carrier conducts, the coefficient depends on how the relaxation time changes with energy, and not on its length. The second set of values has scattering in proportion to the density of states, which in doped crystals missed measurements by more, nearly always falling short, and sometimes had the wrong sign.", "Doping only moves the Fermi level in the static crystal's bands, which is crude at 10²¹ per cm³. Phonon drag and polarons are left out, and whether the crystal can be so doped or so heated isn't calculated.", "The remaining notes are on the crystal's structure and ground state.", "The gap of a halide in r²SCAN is typically 25 to 35% too narrow, by our tests.", "With spin–orbit coupling a gap in r²SCAN is usually too narrow, so it needn't be nearer the real one than the gap without."], "caution": "Some of these results are doubtful; see the notes after them.", "values": {"net_doping_per_cm3": [1e+18, 1e+19, 1e+20, 1e+21], "seebeck_coefficient_microvolt_per_K": {"300 K": [-770, -572, -373, -171], "600 K": [-822, -623, -425, -226], "900 K": [-854, -656, -457, -258]}, "seebeck_coefficient_with_scattering_by_density_of_states_microvolt_per_K": {"300 K": [-750, -551, -353, -155], "600 K": [-808, -610, -412, -213], "900 K": [-846, -648, -449, -251]}, "seebeck_coefficient_by_axis_microvolt_per_K": {"a": {"300 K": [-771, -572, -374, -172], "600 K": [-822, -624, -425, -226], "900 K": [-854, -656, -457, -258]}, "c": {"300 K": [-705, -507, -308, -106], "600 K": [-797, -599, -401, -208], "900 K": [-864, -667, -470, -276]}}, "conductivity_over_relaxation_time_1e18_per_ohm_m_s": {"300 K": [0.00074, 0.0074, 0.073, 0.64], "600 K": [0.00039, 0.0039, 0.038, 0.35], "900 K": [0.00025, 0.0025, 0.025, 0.24]}, "conductivity_over_relaxation_time_by_axis_1e18_per_ohm_m_s": {"a": {"300 K": [0.0011, 0.011, 0.11, 0.96], "600 K": [0.00057, 0.0057, 0.057, 0.52], "900 K": [0.00037, 0.0037, 0.037, 0.35]}, "c": {"300 K": [2.7e-05, 0.00027, 0.0026, 0.018], "600 K": [9.8e-06, 9.8e-05, 0.00096, 0.0082], "900 K": [6.1e-06, 6.1e-05, 0.00061, 0.0057]}}, "fermi_level_above_the_conduction_band_bottom_eV": {"300 K": [-0.19, -0.13, -0.07, -0.01], "600 K": [-0.43, -0.31, -0.19, -0.07], "900 K": [-0.69, -0.51, -0.33, -0.14]}, "conductivity_mass_in_electron_masses": {"300 K": [38, 38, 38, 44], "600 K": [73, 73, 74, 80], "900 K": [110, 110, 110, 120]}, "seebeck_mass_in_electron_masses": {"300 K": [8.5, 8.5, 8.4, 7.5], "600 K": [6.4, 6.4, 6.3, 6.0], "900 K": [5.4, 5.4, 5.4, 5.2]}, "highest_power_factor_over_relaxation_time_1e10_W_per_m_K2_s": {"300 K": 1.9, "600 K": 1.8, "900 K": 1.6}, "doping_at_that_power_factor_per_cm3": {"300 K": 7e+20, "600 K": 1e+21, "900 K": 1e+21}, "seebeck_coefficient_at_that_power_factor_microvolt_per_K": {"300 K": -202, "600 K": -226, "900 K": -258}, "gap_of_these_bands_eV": 7.34}, "structure": {"cell": {"a": 6.288, "c": 7.864}, "sites": [["K", "2d", "1/3", "2/3", 0.1096], ["Na", "2c", 0, 0, 0.2657], ["Th", "2d", "1/3", "2/3", 0.6234], ["F", "6g", 0.0774, 0.3875, 0.4011], ["F", "6g", 0.1052, 0.381, 0.8247]], "relaxed_in": "r²SCAN", "starting_structure": "a measured one from the Crystallography Open Database"}, "ground_state": {"method": "r²SCAN", "program": "dft", "energy_above_hull_meV_per_atom": 0, "magnetic_order": "none"}, "notes_on_the_results": {"notes": ["The electrons are so heavy that they may hop rather than move in bands, which the calculation assumes.", "The bands have a gap of 7.34 eV, against a gap of 7.45 eV without spin–orbit coupling. r²SCAN puts empty f bands too low and filled ones too high, so these results would be unreliable if the narrow f bands of Th lay near a band edge, which this calculation doesn't tell.", "Within 0.3 eV of their bottom, the conduction bands have minima at A (one valley), at a point near k = (0.33, 0.33, 0.02) (2 valleys, 0.09 eV higher), at a point near k = (0.33, 0.33, 0.1) (2 valleys, 0.17 eV higher), at L (3 valleys, 0.22 eV higher) and further off at other points. Here k is in the reciprocal axes of the conventional cell. Valleys with a barrier of under 15 meV between them count as one.", "The values without an axis are for grains of all orientations side by side. It can conduct under 5% as well along c as it does at best, so the coefficient there is of little use.", "The highest power factor is sought among the dopings of 10¹⁷ to 10²¹ per cm³ that give the coefficient the carriers' own sign, and leave the Fermi level within 0.5 eV of the gap. At 600 and 900 K it is still rising at one of those limits."]}, "run_times": {"this_property": ["r²SCAN+SOC single point with band energies, 2 runs (18 atoms, 36 k-points): 11 s (bands at 43 k-points) and 15 s (bands at 30 k-points) on 16 vCPUs.", "BoltzTraP2, band interpolation and Boltzmann transport (18 atoms, 34 bands, 33 irreducible k-points): 7 s on 4 vCPUs (AMD EPYC).", "BoltzTraP2, band interpolation and search for valleys (18 atoms, 34 bands, 33 irreducible k-points): 2 s on 4 vCPUs (AMD EPYC).", "Together these used 7.5 vCPU-minutes."]}}